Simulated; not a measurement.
{"formula": "BaPdSe2", "space_group": "Cmcm", "property": "electronic permittivity and Born charges", "method": {"name": "HSE06 perturbation theory, with the ions held, on the structure from r²SCAN+rVV10", "program": "dft", "known_error": "In our tests of HSE06 on 19 crystals without moments, the electronic permittivity was typically 2% from the measured one, and at worst 35% too low."}, "notes": ["The structure's stability wasn't tested in HSE06."], "caution": "Some of these results are doubtful; see the notes after them.", "values": {"electronic_permittivity": null, "refractive_index": null, "principal_refractive_indices": null, "birefringence": null, "reflectance_below_the_gap": null, "electronic_polarisability_Å3_per_formula_unit": null, "electronic_permittivity_tensor": null, "born_charges_e": null}, "structure": {"cell": {"a": 7.083, "b": 11.057, "c": 5.739}, "sites": [["Ba", "4c", 0, 0.3513, 0.25], ["Pd", "4a", 0, 0, 0], ["Se", "8g", 0.2401, 0.1004, 0.25]], "relaxed_in": "r²SCAN+rVV10", "starting_structure": "a calculated one from the Alexandria database"}, "ground_state": {"method": "r²SCAN+rVV10", "program": "dft", "energy_above_hull_meV_per_atom": 32, "magnetic_order": "none"}, "notes_on_the_results": {"notes": ["The numbers that follow are only as calculated, and are too unsure to count as results. The response to a field didn't converge with the k-points of our usual mesh, and no finer one was run.", "Electronic permittivity ε∞, with the ions held: 7.51 along a, 5.25 along b and 8.80 along c, with a mean of 7.19. Well below the gap and above the vibrations, the mean gives a refractive index of 2.681, and the birefringence is 0.676.", "Born charges in e, as means over directions: Ba +3.07, Pd +0.69 (principal values −0.38, +1.00 and +1.45), Se −1.88 (principal values −2.53, −2.13 and −0.99).", "Where the gap without exact exchange is narrow or closed, as it is here, HSE06's electronic permittivity can be far off.", "The remaining notes are on the crystal's structure and ground state.", "In r²SCAN+rVV10, a gap as narrow as this crystal's is often half the real one, or less."]}, "run_times": {"this_property": ["HSE06 single point (8 atoms, 36 k-points): 13 s on 16 vCPUs (AMD EPYC).", "HSE06 DFPT permittivity and Born charges with their ground state (8 atoms, 36 k-points): 16 min on 16 vCPUs (AMD EPYC).", "Together these used 4.4 vCPU-hours."]}}